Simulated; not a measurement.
{"formula": "MgCd3Te4", "space_group": "P-43m", "property": "thermal expansion", "method": {"name": "the quasi-harmonic approximation to first order (Grüneisen's relation), by finite displacements in r²SCAN+rVV10", "program": "The DFT code for the forces and stresses, with our own scripts for the phonons and their sums", "known_error": "In our test of r²SCAN on 31 insulators without moments, mostly simple and all bonded in three dimensions, the mean coefficient near 300 K was typically 9% from the measured one, and nine in ten were within 20%."}, "notes": ["The phonons are frozen waves at 5 special wavevectors, in supercells of up to 32 atoms, with the crystal pulled and pushed by up to 0.8%.", "The modes and the stiffness are kept as at 0 K, so above 300 K a real crystal's coefficient usually rises further than these do.", "The full quasi-harmonic approximation, which lets the crystal soften as it swells and here, as a simplification, takes each frequency as a straight line in the strain, tends to overshoot in insulators.", "The listed modes are at the volume of 0 K, and their Grüneisen parameters are for pressure from all sides. A single mode's is less sure than a group's, above all at a low frequency.", "Left out are defects, melting and other changes of phase, and any anharmonicity beyond the modes' shift with strain.", "A mean coefficient is over the directions, and at one temperature unless a range is named. The bulk moduli are Reuss's bound. Those at 0 and 300 K are the static lattice's at those temperatures' volumes, so they have only the softening that comes from swelling. The modes are grouped by frequency, and their Grüneisen parameters are weighted by heat capacity. Those, the thermal pressures and any compliances are at the volume of 0 K with zero-point motion, and the mean coefficient is the thermal pressure over three times the modulus there.", "Wavevectors q are in the reciprocal axes of the conventional cell.", "The values leave out spin–orbit coupling.", "The remaining notes are on the crystal's structure and ground state.", "The gap in r²SCAN+rVV10 is typically 20 to 30% too narrow, by our tests.", "With spin–orbit coupling a gap in r²SCAN+rVV10 is usually too narrow, so it needn't be nearer the real one than the gap without."], "structure": {"cell": {"a": 6.496}, "sites": [["Mg", "1a", 0, 0, 0], ["Cd", "3c", 0, 0.5, 0.5], ["Te", "4e", 0.2472, 0.2472, 0.2472]], "relaxed_in": "r²SCAN+rVV10", "starting_structure": "an ordered model of a disordered alloy, made by putting other elements into a structure from the Materials Project or the Crystallography Open Database and relaxing it with the learned potential PET-OMat"}, "values": {"mean_linear_expansion_at_300_K_1e-6_per_K": 4.8, "mean_linear_expansion_by_temperature_1e-6_per_K": {"100 K": 1.9, "200 K": 4.2, "300 K": 4.8, "400 K": 5.0, "500 K": 5.1, "700 K": 5.2, "1000 K": 5.2, "1300 K": 5.2}, "mean_linear_expansion_from_300_to_1000_K_1e-6_per_K": 5.1, "fully_quasi_harmonic_expansion_at_300_K_1e-6_per_K": 5.0, "mean_gruneisen_parameter_at_300_K": 0.5, "mean_frequency_by_third_of_the_modes_cm-1": {"lowest": 40, "middle": 120, "highest": 187}, "gruneisen_parameter_by_third_of_the_modes": {"lowest": -1.4, "middle": 1.3, "highest": 1.7}, "part_of_mean_expansion_by_third_of_the_modes_1e-6_per_K": {"lowest": -4.7, "middle": 4.2, "highest": 5.2}, "thermal_pressure_at_300_K_MPa_per_K": 0.59, "zero_point_swelling_percent_of_volume": 0.31, "volume_at_300_K_Å3_per_atom": 34.44, "density_at_300_K_g_per_cm3": 5.25, "static_bulk_modulus_GPa": 42, "bulk_modulus_at_0_K_GPa": 41, "bulk_modulus_at_300_K_GPa": 41, "heat_capacity_at_constant_pressure_at_300_K_J_per_K_mol_atoms": 24.2, "specific_heat_at_300_K_J_per_g_K": 0.222, "calculated_wavevectors": [{"at": "q = (1/4, 0, 0)", "percent_of_zone": 12.5, "modes_as_cm-1_and_gruneisen_parameter": [[22, -0.8], [22, -0.8], [36, -2.8], [36, -2.8], [38, -2.2], [39, 1.0], [49, -1.9], [49, -1.9], [50, -1.6], [110, 1.3], [123, 1.4], [125, 1.4], [132, 1.4], [132, 1.4], [141, 1.9], [141, 1.9], [147, 2.0], [147, 2.0], [148, 1.5], [151, 1.9], [159, 1.4], [247, 1.72], [247, 1.72], [261, 1.5]]}, {"at": "q = (1/4, 1/4, 0)", "percent_of_zone": 25.0, "modes_as_cm-1_and_gruneisen_parameter": [[21, -1.4], [31, -0.5], [36, -2.6], [41, -1.8], [41, -1.6], [45, -1.9], [50, -1.3], [54, -0.3], [62, 0.0], [108, 1.2], [109, 1.3], [120, 1.3], [132, 1.5], [140, 1.6], [140, 1.8], [142, 1.9], [143, 1.8], [146, 2.0], [150, 1.7], [152, 1.8], [158, 1.4], [246, 1.73], [248, 1.7], [258, 1.55]]}, {"at": "q = (1/2, 1/4, 0)", "percent_of_zone": 25.0, "modes_as_cm-1_and_gruneisen_parameter": [[33, -1.2], [34, -1.6], [39, -1.1], [41, -1.2], [41, -1.2], [46, -1.4], [54, -1.0], [60, -0.8], [78, 1.0], [90, 1.1], [110, 1.2], [113, 1.2], [135, 1.6], [135, 1.6], [142, 1.9], [143, 1.9], [144, 1.9], [145, 2.0], [154, 1.8], [154, 1.6], [155, 1.4], [245, 1.74], [245, 1.74], [257, 1.56]]}, {"at": "q = (1/2, 1/4, 1/4)", "percent_of_zone": 25.0, "modes_as_cm-1_and_gruneisen_parameter": [[30, -2.3], [33, -2.2], [37, -1.3], [37, -0.9], [39, -1.8], [43, -1.5], [49, -0.9], [55, -0.8], [88, 0.8], [97, 1.0], [108, 1.0], [111, 1.1], [138, 1.6], [138, 1.6], [142, 1.9], [143, 1.9], [144, 1.9], [144, 1.9], [152, 1.9], [152, 1.6], [152, 1.5], [247, 1.72], [247, 1.71], [255, 1.6]]}, {"at": "q = (1/2, 1/2, 1/4)", "percent_of_zone": 12.5, "modes_as_cm-1_and_gruneisen_parameter": [[29, -2.7], [31, -2.2], [33, -2.2], [33, -2.2], [39, -1.1], [42, -1.4], [42, -1.4], [48, -1.0], [97, 0.7], [107, 0.9], [107, 0.9], [108, 0.9], [141, 1.9], [141, 1.7], [143, 1.6], [143, 1.9], [143, 1.8], [143, 1.8], [149, 1.8], [150, 1.7], [150, 1.7], [249, 1.69], [249, 1.69], [253, 1.64]]}]}, "ground_state": {"method": "r²SCAN+rVV10", "program": "dft", "energy_above_hull_meV_per_atom": 2, "magnetic_order": "none"}, "notes_on_the_results": {"notes": ["As a check, a set that samples the zone more coarsely (2 special wavevectors, in supercells of up to 32 atoms) gives a mean coefficient of 4.7 × 10⁻⁶/K and a mean Grüneisen parameter of 0.50. Both sets were chosen by the learned potentials PET-OMAD and PET-MAD, which give 3.5 and 8.4 × 10⁻⁶/K for the mean coefficient, on structures that the potentials relaxed and DFT didn't.", "In the coarser set of wavevectors, the Grüneisen parameters of the groups of modes differ by up to 0.01, and their mean frequencies by up to 1%.", "Modes with a negative Grüneisen parameter, which stiffen as the crystal swells, take 4.8 × 10⁻⁶/K from the mean coefficient, which is 50% of what the rest adds. In the coarser set that share is 50%. They lie at 39 cm⁻¹ on average, with 49% of their kinetic energy on Te.", "In DFT the crystal has no imaginary mode at the wavevectors that were calculated for these numbers, near the volume that zero-point motion gives it. It is stable throughout the zone in the learned potentials PET-OMAD, PET-MAD and PET-OMat, on structures that the potentials relaxed and DFT didn't.", "A separate calculation of its harmonic spectrum, by frozen waves, found no imaginary mode at its own wavevectors."]}, "run_times": {"this_property": ["The learned potential PET-OMAD, relaxation, and quasi-harmonic phonons in supercells (8-atom unit cell): 40 s on 4 vCPUs (Intel Xeon).", "The learned potential PET-MAD, relaxation, and quasi-harmonic phonons in supercells (8-atom unit cell): 64 s on 4 vCPUs (Intel Xeon).", "The learned potential PET-OMat, relaxation, and quasi-harmonic phonons in supercells (8-atom unit cell): 62 s on 4 vCPUs (AMD EPYC).", "r²SCAN+rVV10 single point, 8 runs (8 atoms, 5×5×5 k-mesh): 12 to 19 s each on 4 vCPUs (AMD EPYC), summing to 2.0 min.", "r²SCAN+rVV10 single point, 56 runs (32 atoms): from 46 s (24 k-points) to 2.7 min (36 k-points) on 16 vCPUs, summing to 64 min.", "Together these used 17 vCPU-hours."]}}